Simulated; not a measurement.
{"formula": "TaW", "space_group": "Fd-3m", "property": "dilute substitutional solute", "of": {"solute": "Si"}, "method": {"name": "r²SCAN supercell, relaxed in a fixed cell and corrected for its strain", "program": "dft", "known_error": "In pure non-magnetic metals, plain r²SCAN missed 22 measured heats of solution by 0.13 eV on average and up to 0.5, 32 changes of volume by 0.6 Å³ and up to 3.8, with transition metals' the worst, and 18 bindings with a vacancy by 0.07 eV and up to 0.2, and all three heats at saturation were 0.3 to 0.7 eV too high; no compound was checked."}, "notes": ["One atom of Si took the place of one of Ta or W in a supercell of 64 atoms that repeats every 11.2 Å, and the atoms were relaxed in the fixed cell. Each of two unlike sites was calculated.", "No site between the atoms was calculated. Each relaxation kept its starting symmetry, so a lower form with less would have been missed. Zero-point motion and the entropy of vibrations are left out.", "The values leave out spin–orbit coupling."], "values": {"replaces": "Ta", "heat_of_solution_from_its_element_eV": 0.03, "chemical_potential_of_the_replaced_atom_for_that_heat_from_its_element_eV": -0.03, "heat_of_solution_at_saturation_eV": 1.87, "change_of_volume_Å3_per_solute_atom": -4.1, "strongest_binding_with_a_neighbouring_vacancy_that_is_not_rare_at_that_chemical_potential_eV": 0.38, "that_vacancy_is_of": "Ta"}, "structure": {"origin_choice": 2, "cell": {"a": 6.449}, "sites": [["Ta", "8a", 0.125, 0.125, 0.125], ["W", "8b", 0.375, 0.375, 0.375]], "relaxed_in": "r²SCAN", "starting_structure": "an ordered model of a disordered alloy, made by putting other elements into a structure from the Materials Project or the Crystallography Open Database and relaxing it with the learned potential PET-OMat"}, "ground_state": {"method": "r²SCAN", "program": "dft", "energy_above_hull_meV_per_atom": 39, "magnetic_order": "none"}, "notes_on_the_results": {"notes": ["Its heat of solution on Ta is 0.03 eV, counted from Si (space group Fd-3m). That is for the growth of the host that favours the solute most, with a chemical potential, counted from the element at 0 K, of −0.03 eV for Ta, in equilibrium with solid Ta₄W₅ (structure by analogy). It would be 0.06 eV on W, in the growth that favours each. At saturation the heat on Ta is 1.87 eV, with chemical potentials, counted from the elements at 0 K, of −1.85 eV for Si and −0.03 eV for Ta, in equilibrium with solid Ta₄W₅ (structure by analogy) and solid Ta₃Si from the Materials Project. That heat depends on how stable solid Ta₄W₅ really is, for which only a predicted structure was used. The higher that is, the less dissolves. The host lies 37 meV per atom above its competing phases, which set the chemical potentials. Its own atoms' are on average that much higher, and one element's may be several times that, which would shift the heats.", "Relaxing moves the nearest atoms: 4 Ta by 0.03 Å inwards on average; 10 W by 0.03 Å inwards on average. By the cell's stress and the host's bulk modulus, each atom of Si would shrink the crystal by 4.1 Å³, or 25% of a mean atom's volume. No moment was put on the solute.", "Its binding energy with a vacancy of Ta at 2.79 Å is 0.38 eV, so they attract. There the Si, which is on Ta, moves 0.53 Å towards the empty site, which is 19% of the way. With other neighbours it is 0.59 eV for W at 3.22 Å and 0.47 eV for W at 2.79 Å. Each is counted from the solute and the vacancy in cells of their own, with every cell corrected for its strain. A lone vacancy takes 3.33 eV on Ta and 4.40 eV on W, in the growth for which the heat of solution is given. A kind that takes over 0.3 eV more than the cheapest is rare, and its binding doesn't count.", "The remaining notes are on the crystal's structure and ground state.", "The crystal lies 39 meV per atom above another structure of this formula, one from OQMD in space group Imma."]}, "run_times": {"this_property": ["Choice of a supercell: 3 s on 16 vCPUs (AMD EPYC).", "r²SCAN single point, 3 runs (4 atoms, 3,456 k-points): 7 to 9 s each on 4 vCPUs (AMD EPYC), summing to 25 s.", "r²SCAN single point, 14 runs: from 50 s (63 atoms, 3×3×3 k-mesh, spin-polarised) to 4.4 min (63 atoms, 6×6×6 k-mesh) on 16 vCPUs (AMD EPYC), summing to 25 min.", "r²SCAN relaxation in a fixed cell, 14 runs (3×3×3 k-mesh): from 35 s (64 atoms, 3 steps) to 1.9 min (63 atoms, 6 steps) on 16 vCPUs (AMD EPYC), summing to 13 min.", "Together these used 10 vCPU-hours.", "Its runs, timed or not, include those on the perfect crystal, but not any shared ones behind its elements' energies and its competing phases."]}}